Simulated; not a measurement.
{"formula": "Y2Co3Ru", "space_group": "P6_3/mmc", "property": "Bader charges", "method": {"name": "r²SCAN, with Bader's analysis of the density", "program": "our DFT code", "known_error": "In our tests on over 100 crystals, our DFT code's and VASP's mean charges of an element differed by 0.01 e in the median, and by about 0.3 e at most, in perchlorates, where our DFT code's match a calculation with all the electrons."}, "notes": ["A Bader charge is not an oxidation state: in a salt it's usually smaller, and in an alloy it also counts how the atoms share the space.", "Our own script averages the atoms' charges, and gives any maximum of the density on a bond between two like atoms of a non-metal or metalloid to those atoms.", "Electrons between the atoms, as in an electride, count as an atom's unless the density has a maximum there.", "The remaining notes are on the crystal's structure and ground state.", "r²SCAN puts the magnetic metals Cr, Fe and Co too low in energy beside many of their compounds, so one that has been made can seem unstable, most of all where that element is among its competing phases.", "r²SCAN can give a metal moments that are too large, or that the real one lacks, and can choose the wrong order."], "caution": "The crystal's structure or ground state is in some doubt; see the notes after the results.", "values": {"mean_charges_e": {"Y": 1.49, "Co": -0.58, "Ru": -1.25}, "mean_basin_volumes_Å3": {"Y": 14.4, "Co": 15.5, "Ru": 21.0}}, "structure": {"cell": {"a": 4.969, "c": 9.021}, "sites": [["Y", "4f", "1/3", "2/3", 0.0696], ["Co", "6h", 0.8315, 0.663, 0.25], ["Ru", "2a", 0, 0, 0]], "relaxed_in": "r²SCAN", "starting_structure": "a calculated one from the Alexandria database"}, "ground_state": {"method": "r²SCAN", "program": "our DFT code", "energy_above_hull_meV_per_atom": 47, "magnetic_order": "antiferromagnetic"}, "notes_on_the_results": {"notes": ["The remaining notes are on the crystal's structure and ground state.", "Another structure of this formula, one from Alexandria in space group R-3m, lies 25 meV per atom below the crystal."]}, "run_times": {"this_property": ["Our DFT code, r²SCAN single point with Bader charges (12 atoms, 600 k-points, spin-polarised): 50 s on 16 vCPUs (AMD EPYC)."]}}